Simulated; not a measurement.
{"formula": "Li2PdO3", "space_group": "C2/m", "property": "spin–orbit splittings at the band edges", "method": {"name": "r²SCAN with spin–orbit coupling", "program": "dft", "known_error": "In our tests on 11 semiconductors with no atom heavier than tellurium, r²SCAN's split-off energies were typically 5% under the measured ones (in Carrier and Wei, arXiv:cond-mat/0403409), while its gaps are usually too narrow, and its spin splittings have had only one test against measurement (Sakano et al., arXiv:1205.3005)."}, "notes": ["The bands, and so the gap, were made self-consistent with spin–orbit coupling, with no atom moved.", "The crystal has an inversion, which with time reversal keeps every level twofold, so no band's spins are split.", "Coordinates of k are in the reciprocal axes of the conventional cell.", "The remaining notes are on the crystal's structure and ground state.", "In our tests on compounds of Rh, Ir, Pd, Pt or Au with oxygen or a halogen, the gap in r²SCAN was typically 30 to 50% narrower than HSE06's, which may itself be too wide."], "values": {"r²SCAN_gap_without_the_coupling_eV": 1.85, "r²SCAN_gap_with_the_coupling_eV": 1.85, "valence_top_at": "zone-boundary point k = (0, 1, 0)", "conduction_bottom_at": "near k = (0.15, 1, 0.39)", "valence_spin_splitting_meV": 0, "valence_spin_splitting_coefficient_α_eV_Å": 0, "conduction_spin_splitting_meV": 0, "conduction_spin_splitting_coefficient_α_eV_Å": 0}, "measured": ["Measured: band gap 2.29 eV (UV-vis diffuse reflectance)."], "structure": {"cell": {"a": 5.111, "b": 8.839, "c": 5.073, "beta": 109.66}, "sites": [["Li", "2a", 0, 0, 0], ["Li", "2d", 0, 0.5, 0.5], ["Li", "4g", 0, 0.3365, 0], ["Pd", "4h", 0, 0.1667, 0.5], ["O", "4i", 0.2314, 0, 0.7366], ["O", "8j", 0.2484, 0.1738, 0.2661]], "relaxed_in": "r²SCAN", "starting_structure": "a calculated one from the Materials Project"}, "ground_state": {"method": "r²SCAN", "program": "dft", "energy_above_hull_meV_per_atom": 0, "magnetic_order": "none"}, "notes_on_the_results": {"notes": ["Without the coupling, neither edge is a threefold level that lies clear of the other bands, so no split-off energy is given."]}, "run_times": {"this_property": ["r²SCAN+SOC single point with band energies (12 atoms, 100 k-points, with a search for the band edges over many further k-points): 7 s on 16 vCPUs (Intel Xeon)."]}}